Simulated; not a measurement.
{"formula": "La3Ta2N6", "space_group": "I4/mmm", "property": "surface energy and work function", "of": {"face": "(1 0 1)", "termination": "TaN, with N at 0.41 Å beneath it as cut"}, "method": {"name": "r²SCAN on a slab", "program": "dft", "known_error": "In our r²SCAN tests, work functions were 0.2 eV too low on average and up to 0.7 (37 faces of 16 crystals), and five elements' mean surface energies within 21% of measurement; compounds' are untested."}, "notes": ["The surface stress is rough: in our test on one face of a metal, it went from 0.8 to 1.9 N/m with the mesh and the thickness.", "The cut breaks 19.1 La–N (2.68 to 2.90 Å), 19.1 La–Ta (3.29 to 3.53 Å), 4.8 La–La (4.02 Å) and 4.8 Ta–N (2.06 Å) bonds per nm², for the two new faces together.", "The slab is bare and stoichiometric. A learned potential (PET-OMat) chose its cut and starting positions, from which r²SCAN relaxed it. A reconstruction may have been missed, and no other thickness was tried.", "The values leave out spin–orbit coupling."], "values": {"surface_energy_J_per_m2": 1.33, "work_function_eV": 2.45, "tensile_surface_stress_averaged_over_directions_N_per_m": 2.5, "outer_atoms_move_out_from_slab_middle_A": {"Ta": -0.15, "N": 0.1}}, "structure": {"cell": {"a": 4.07, "c": 20.177}, "sites": [["La", "2a", 0, 0, 0], ["La", "4e", 0, 0, 0.1805], ["Ta", "4e", 0, 0, 0.3988], ["N", "4e", 0, 0, 0.3024], ["N", "8g", 0, 0.5, 0.0861]], "relaxed_in": "r²SCAN", "starting_structure": "a measured one from the Crystallography Open Database", "slab": {"atoms": 33, "thickness_A": 12.0, "surface_cell": {"a": 4.07, "b": 10.49, "gamma": 101.2}}}, "ground_state": {"method": "r²SCAN", "program": "dft", "energy_above_hull_meV_per_atom": 0, "magnetic_order": "none"}, "notes_on_the_results": {"notes": ["Another cut of this face gives 1.55 J/m²."]}, "run_times": {"this_property": ["The learned potential PET-OMat, first guess at the structure, which DFT may not use (11 atoms): 10 s on 4 vCPUs (AMD EPYC).", "The learned potential PET-OMat, screening and relaxations of candidate slabs, 3 runs (at most 112 atoms): from 60 s (1 face) to 4.7 min (13 faces) on 16 vCPUs, summing to 7.2 min.", "r²SCAN relaxation in a fixed cell, 4 runs (cell with vacuum): from 34 s (44 atoms, 49 k-points, 6 steps) to 2.7 min (66 atoms, 20 k-points, 10 steps) on 16 vCPUs (AMD EPYC), summing to 5.3 min.", "r²SCAN single point, 8 runs: from 35 s (11 atoms, 1,428 k-points) to 89 s (66 atoms, 42 k-points, cell with vacuum) on 16 vCPUs (AMD EPYC), summing to 7.2 min.", "Together these used 5.3 vCPU-hours.", "These runs were for 4 cuts of its faces together."]}}